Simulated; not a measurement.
{"formula": "LiCuHfSe3", "space_group": "P2_1/m", "property": "effective masses", "method": {"name": "r²SCAN without spin–orbit coupling or phonons, as the bare bands' conductivity masses, averaged over each edge's carriers at 300 K", "program": "The DFT code and BoltzTraP2 26.3.1"}, "notes": ["A carrier's mass is the harmonic mean over directions.", "The distance to the next band is the least at one k-point, among the states within 0.1 eV of the edge.", "Coordinates of k are in the reciprocal axes of the conventional cell.", "The remaining notes are on the crystal's structure and ground state.", "r²SCAN puts Cu's and Ag's filled d levels too high, so such a compound's gap is typically 0.6 to 1.1 eV too narrow, and can close."], "caution": "Some of these results are doubtful; see the notes after them.", "values": {"electron_mass_mₑ": 0.52, "electron_masses_by_direction_mₑ": {"along b": 0.29, "along a": 0.46, "normal to the ab plane": 8.6}, "electron_density_of_states_mass_mₑ": 0.87, "effective_density_of_conduction_states_at_300_K_per_cm3": 2e+19, "conduction_bottom_at": "zone-boundary point k = (0, 0, 0.5)", "distance_to_the_next_conduction_band_eV": 0.32, "hole_mass_mₑ": 0.82, "hole_masses_by_direction_mₑ": {"along b": 0.31, "at 19° from [101]": 2.7, "at 8° from [10−1]": 11}, "hole_density_of_states_mass_mₑ": 1.9, "effective_density_of_valence_states_at_300_K_per_cm3": 6.8e+19, "valence_top_at": "Γ", "distance_to_the_next_valence_band_eV": 0.31}, "structure": {"cell": {"a": 7.508, "b": 3.769, "c": 9.091, "beta": 104.44}, "sites": [["Li", "2e", 0.2417, 0.25, 0.296], ["Cu", "2e", 0.0831, 0.25, 0.5897], ["Hf", "2e", 0.687, 0.25, 0.1755], ["Se", "2e", 0.0765, 0.25, 0.8513], ["Se", "2e", 0.5795, 0.25, 0.8563], ["Se", "2e", 0.7365, 0.25, 0.4712]], "relaxed_in": "r²SCAN", "starting_structure": "a calculated one from the Alexandria database"}, "ground_state": {"method": "r²SCAN", "program": "dft", "energy_above_hull_meV_per_atom": 7, "magnetic_order": "none"}, "notes_on_the_results": {"notes": ["The gap of these bands, 0.47 eV, is well under HSE06's with spin–orbit coupling, 0.99, so a light band's mass is probably too light."], "on_the_method": {"known_error": "These bands' gap is far from HSE06's, which our tests don't cover, and a light band's mass can then be off by a factor of two or more."}}, "run_times": {"this_property": ["r²SCAN single point with band energies, 6 runs (12 atoms, 84 k-points): from 15 s (bands at 165 k-points) to 32 s (bands at 320 k-points) on 16 vCPUs (Intel Xeon), summing to 2.2 min.", "BoltzTraP2, band interpolation and Boltzmann transport (12 atoms, 4 bands, 687 irreducible k-points): 25 s on 4 vCPUs (Intel Xeon).", "Together these used 37 vCPU-minutes."]}}